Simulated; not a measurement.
{"formula": "SrMoO4", "space_group": "C2/m", "property": "Bader charges", "method": {"name": "r²SCAN, with Bader's analysis of the density", "program": "our DFT code", "known_error": "In our tests on over 100 crystals, our DFT code's and VASP's mean charges of an element differed by 0.01 e in the median, and by about 0.3 e at most, in perchlorates, where our DFT code's match a calculation with all the electrons."}, "notes": ["Sites are numbered by element in the order of the structure's list, and are given only where an element's atoms differ by 0.05 e or more.", "A Bader charge is not an oxidation state: in a salt it's usually smaller, and in an alloy it also counts how the atoms share the space.", "Our own script averages the atoms' charges, and gives any maximum of the density on a bond between two like atoms of a non-metal or metalloid to those atoms.", "The remaining notes are on the crystal's structure and ground state.", "In a wide-gap oxide of Ti, V, Nb, Ta, Mo or W, the gap in r²SCAN is typically 0 to 15% below the measured edge of absorption, by our tests."], "structure": {"cell": {"a": 11.4, "b": 10.529, "c": 7.698, "beta": 99.73}, "sites": [["Sr", "4g", 0, 0.1948, 0], ["Sr", "4i", 0.2219, 0, 0.3614], ["Mo", "4h", 0, 0.2468, 0.5], ["Mo", "4i", 0.266, 0, 0.8927], ["O", "4i", 0.146, 0, 0.0224], ["O", "4i", 0.2045, 0, 0.6688], ["O", "8j", 0.0502, 0.1551, 0.3308], ["O", "8j", 0.1171, 0.3418, 0.6035], ["O", "8j", 0.1485, 0.3631, 0.055]], "relaxed_in": "r²SCAN", "starting_structure": "a guess, made by putting other elements into another crystal's structure, and relaxing or resizing it with learned potentials"}, "values": {"mean_charges_e": {"Sr": 1.7, "Mo": 2.72, "O": -1.1}, "charges_of_unlike_sites_e": {"O1": -1.22, "O2": -1.06, "O3": -1.15, "O4": -1.06, "O5": -1.06}, "mean_basin_volumes_Å3": {"Sr": 18.1, "Mo": 11.5, "O": 20.3}}, "ground_state": {"method": "r²SCAN", "program": "our DFT code", "energy_above_hull_meV_per_atom": 100, "magnetic_order": "none"}, "notes_on_the_results": {"notes": ["The basins leave out 3% of the cell, where the density is under 0.001 electrons per bohr³.", "The remaining notes are on the crystal's structure and ground state.", "The crystal lies 100 meV per atom above another structure of this formula, one from the Materials Project in space group I4_1/a."]}, "run_times": {"this_property": ["Our DFT code, r²SCAN single point with Bader charges (24 atoms, 80 k-points): 17 s on 16 vCPUs (AMD EPYC)."]}}